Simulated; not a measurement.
{"formula": "AgZnInSe3", "space_group": "Cm", "property": "effective masses", "method": {"name": "r²SCAN+rVV10 without spin–orbit coupling or phonons, as the bare bands' conductivity masses, averaged over each edge's carriers at 300 K", "program": "The DFT code and BoltzTraP2 26.3.1"}, "notes": ["A carrier's mass is the harmonic mean over directions.", "The distance to the next band is the least at one k-point, among the states within 0.1 eV of the edge.", "Coordinates of k are in the reciprocal axes of the conventional cell.", "The remaining notes are on the crystal's structure and ground state.", "r²SCAN+rVV10 puts Cu's and Ag's filled d levels too high, so such a compound's gap is typically 0.6 to 1.1 eV too narrow, and can close."], "caution": "Some of these results are doubtful; see the notes after them.", "structure": {"cell": {"a": 13.861, "b": 4.129, "c": 5.99, "beta": 115.62}, "sites": [["Ag", "2a", 0, 0, 0], ["Zn", "2a", 0.3406, 0, 0.347], ["In", "2a", 0.6694, 0, 0.663], ["Se", "2a", 0.1791, 0, 0.9427], ["Se", "2a", 0.4958, 0, 0.2662], ["Se", "2a", 0.8342, 0, 0.5643]], "relaxed_in": "r²SCAN+rVV10", "starting_structure": "a calculated one, made by putting other elements into a structure from the Materials Project or the Crystallography Open Database and relaxing it with the learned potential PET-OMat"}, "values": {"electron_mass_mₑ": 0.092, "electron_masses_by_direction_mₑ": {"along b": 0.078, "at 28° from the normal to the ab plane": 0.097, "at 28° from a": 0.1}, "electron_density_of_states_mass_mₑ": 0.084, "effective_density_of_conduction_states_at_300_K_per_cm3": 6.1e+17, "conduction_bottom_at": "Γ", "distance_to_the_next_conduction_band_eV": 2.28, "hole_mass_mₑ": 0.66, "hole_masses_by_direction_mₑ": {"along b": 0.26, "along c": 1.7, "normal to the bc plane": 22}, "hole_density_of_states_mass_mₑ": 2.2, "effective_density_of_valence_states_at_300_K_per_cm3": 7.9e+19, "valence_top_at": "zone-boundary point k = (1, 0, 0)", "distance_to_the_next_valence_band_eV": 0.37}, "ground_state": {"method": "r²SCAN+rVV10", "program": "dft", "energy_above_hull_meV_per_atom": 18, "magnetic_order": "none"}, "notes_on_the_results": {"notes": ["The gap of these bands, 0.37 eV, is well under HSE06's with spin–orbit coupling, 0.95, so a light band's mass is probably too light."], "on_the_method": {"known_error": "These bands' gap is far from HSE06's, which our tests don't cover, and a light band's mass can then be off by a factor of two or more."}}, "run_times": {"this_property": ["r²SCAN+rVV10 single point with band energies, 5 runs (6 atoms, 144 k-points): from 30 s (bands at 94 k-points) to 1.9 min (bands at 320 k-points) on 4 vCPUs, summing to 4.3 min.", "BoltzTraP2, band interpolation and Boltzmann transport (6 atoms, 3 bands, 531 irreducible k-points): 7 s on 4 vCPUs (AMD EPYC).", "Together these used 18 vCPU-minutes."]}}